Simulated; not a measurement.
{"formula": "C16H16N2O4S", "space_group": "P2_1", "property": "spin–orbit splittings at the band edges", "method": {"name": "r²SCAN with spin–orbit coupling", "program": "dft", "known_error": "In our tests on 11 semiconductors with no atom heavier than tellurium, r²SCAN's split-off energies were typically 5% under the measured ones (in Carrier and Wei, arXiv:cond-mat/0403409), while its gaps are usually too narrow, and its spin splittings have had only one test against measurement (Sakano et al., arXiv:1205.3005)."}, "notes": ["The bands, and so the gap, were made self-consistent with spin–orbit coupling, with no atom moved.", "Coordinates of k are in the reciprocal axes of the conventional cell.", "The remaining notes are on the crystal's structure and ground state.", "In a crystal of molecules, the gap in r²SCAN+rVV10 was typically 35 to 45% narrower than by G₀W₀ in our tests."], "structure": {"cell": {"a": 5.33, "b": 7.894, "c": 17.367, "beta": 95.68}, "sites": [["C", "2a", 0.0049, 0, 0.2418], ["C", "2a", 0.0432, 0.5021, 0.4654], ["C", "2a", 0.0443, 0.325, 0.7275], ["C", "2a", 0.0951, 0.0459, 0.8718], ["C", "2a", 0.0996, 0.7425, 0.8649], ["C", "2a", 0.1022, 0.2304, 0.0902], ["C", "2a", 0.101, 0.5043, 0.5453], ["C", "2a", 0.1131, 0.5325, 0.0865], ["C", "2a", 0.15, 0.5668, 0.3302], ["C", "2a", 0.2029, 0.5795, 0.4172], ["C", "2a", 0.2027, 0.898, 0.8474], ["C", "2a", 0.21, 0.3776, 0.0654], ["C", "2a", 0.3183, 0.5849, 0.5779], ["C", "2a", 0.3325, 0.4447, 0.2969], ["C", "2a", 0.4199, 0.661, 0.45], ["C", "2a", 0.4766, 0.664, 0.5297], ["H", "2a", 0.0256, 0.9415, 0.4186], ["H", "2a", -0.0069, 0.0942, 0.2877], ["H", "2a", 0.0433, 0.0227, 0.6837], ["H", "2a", 0.1266, 0.9385, 0.5592], ["H", "2a", 0.1694, 0.1686, 0.8584], ["H", "2a", 0.1866, 0.0126, 0.2183], ["H", "2a", 0.1775, 0.1082, 0.0757], ["H", "2a", 0.2871, 0.4297, 0.2347], ["H", "2a", 0.336, 0.7797, 0.2847], ["H", "2a", 0.3226, 0.3203, 0.3236], ["H", "2a", 0.3632, 0.9012, 0.8139], ["H", "2a", 0.3686, 0.373, 0.0312], ["H", "2a", 0.3657, 0.5852, 0.6402], ["H", "2a", 0.3531, 0.2275, 0.4463], ["H", "2a", 0.4528, 0.2214, 0.5867], ["H", "2a", 0.5256, 0.4911, 0.3082], ["O", "2a", 0.1756, 0.8214, 0.0929], ["O", "2a", 0.261, 0.2743, 0.7218], ["O", "2a", 0.4153, 0.6729, 0.0251], ["O", "2a", 0.4628, 0.6186, 0.7897], ["N", "2a", 0.1631, 0.7324, 0.2927], ["N", "2a", 0.2425, 0.6861, 0.0665], ["S", "2a", 0.2506, 0.5555, 0.8318]], "relaxed_in": "r²SCAN+rVV10", "starting_structure": "a measured one from the Crystallography Open Database"}, "values": {"r²SCAN_gap_without_the_coupling_eV": 2.0, "r²SCAN_gap_with_the_coupling_eV": 2.0, "valence_top_at": "Γ", "conduction_bottom_at": "near k = (0.42, 0, −0.5)", "valence_spin_splitting_meV": 0, "valence_spin_splitting_coefficient_α_eV_Å": "under 0.05", "conduction_spin_splitting_meV": 0}, "ground_state": {"method": "r²SCAN+rVV10", "program": "dft", "energy_above_hull_meV_per_atom": 293, "magnetic_order": "none"}, "notes_on_the_results": {"notes": ["Without the coupling, neither edge is a threefold level that lies clear of the other bands, so no split-off energy is given.", "Spins at the valence edge: the band's two branches lie within 1 meV of each other. Near Γ they have no splitting that is linear in k, or one with a coefficient under 0.05 eV Å.", "Spins at the conduction edge: the band's two branches lie within 1 meV of each other. The edge lies 0.099 Å⁻¹ from the zone-boundary point k = (0.5, 0, −0.5), where time reversal makes them meet, and 6.1 meV lower than the band there. That is more than the splitting, so the edge has been moved by something else, and no linear coefficient describes it."]}, "run_times": {"this_property": ["r²SCAN single point, 2 runs (78 atoms): 18 s (12 k-points) and 39 s (56 k-points) on 16 vCPUs (Intel Xeon).", "r²SCAN single point with band energies, 6 runs (78 atoms, 12 k-points): from 9 s (bands at 10 k-points) to 61 s (bands at 36 k-points) on 16 vCPUs, summing to 3.6 min.", "r²SCAN+SOC single point with band energies (78 atoms, 12 k-points, with a search for the band edges over many further k-points): 6.2 min on 16 vCPUs (Intel Xeon).", "Together these used 2.9 vCPU-hours."]}}